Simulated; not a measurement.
{"formula": "Ba2CaWO6", "space_group": "C2/m", "property": "relaxed structure and formation energy", "method": {"name": "r²SCAN", "program": "dft", "known_error": "On oxides and halides in our tests, it missed measured formation enthalpies by 0.07 eV per atom and volumes by 1% on average. Its competing phases and elements may have used any of our builds. Put on one zero, their energies agreed within 0.13 meV per atom in nine of ten, but about one magnetic run in fifty ended in another state."}, "notes": ["A learned potential took the relaxation's first steps, and DFT finished it. No distortion of lower symmetry was looked for, except any that an order of spins or orbitals brings, so the crystal may be unstable against one.", "The values with spin–orbit coupling rest on a further run, with no atom moved. All the others leave it out.", "The hull is built from a list of measured and predicted phases of these elements, in the same method. Most of those were relaxed by a learned potential and then loosely by DFT, which in a few left the potential's cell as it was.", "In our tests the cohesive energies of 22 transition metals missed by 0.4 eV per atom on average, and a compound carries its elements' errors in proportion.", "A label such as O1 counts that element's sites, in the structure's order.", "The formation energy is relative to bcc Ba, fcc Ca, bcc W and O₂ molecules.", "In a wide-gap oxide of Ti, V, Nb, Ta, Mo or W, the gap in r²SCAN is typically 0 to 15% below the measured edge of absorption, by our tests."], "structure": {"cell": {"a": 10.282, "b": 5.933, "c": 5.962, "beta": 125.35}, "sites": [["Ba", "4i", 0.2498, 0, 0.7487], ["Ca", "2a", 0, 0, 0], ["W", "2d", 0, 0.5, 0.5], ["O", "4i", 0.272, 0, 0.2342], ["O", "8j", 0.0195, 0.2708, 0.2922]], "relaxed_in": "r²SCAN", "before_relaxation": {"source": "a calculated one from the Materials Project", "space_group": "C2/m", "cell": {"a": 10.429, "b": 6.019, "c": 6.047, "beta": 125.35}, "sites": [["Ba", "4i", 0.2497, 0, 0.748], ["Ca", "2a", 0, 0, 0], ["W", "2d", 0, 0.5, 0.5], ["O", "4i", 0.2713, 0, 0.2285], ["O", "8j", 0.022, 0.2699, 0.2938]]}}, "values": {"formation_energy_eV_per_atom": -3.073, "energy_above_hull_meV_per_atom": 0, "cohesive_energy_eV_per_atom": 6.19, "band_gap_eV": 3.34, "gap_is_direct": false, "least_direct_gap_eV": 3.36, "density_g_per_cm3": 6.66, "volume_Å3_per_atom": 14.83, "magnetic_order": "none", "formation_energy_with_spin_orbit_eV_per_atom": -3.068, "band_gap_with_spin_orbit_eV": 3.33, "least_direct_gap_with_spin_orbit_eV": 3.34, "dimensions_of_bonding": 3, "is_polar": false, "nearest_neighbours_Å": {"W–O": 1.93, "Ca–O": 2.29, "Ba–O": 2.77}, "neighbours": {"Ba": "12 O at 2.77 to 3.21 Å [BaO₁₂ cuboctahedron]", "Ca": "6 O at 2.29 Å [CaO₆ octahedron]", "W": "6 O at 1.93 Å [WO₆ octahedron]", "O1": "1 W at 1.93 Å, 1 Ca at 2.29 Å and 4 Ba (1 at 2.77, 2 at 2.98 and 1 at 3.21 Å)", "O2": "1 W at 1.93 Å, 1 Ca at 2.29 Å and 4 Ba at 2.85 to 3.10 Å"}, "shortest_distances_of_other_pairs_Å": {"Ba–W": 3.63, "Ba–Ca": 3.63}, "lowest_mixture_of_other_formulas": [{"formula": "Ba2WO5", "space_group": "Pnma", "share_of_atoms": 0.8, "formation_energy_eV_per_atom": -2.951, "structure_is_from": "the Materials Project"}, {"formula": "CaO", "space_group": "Fm-3m", "share_of_atoms": 0.2, "formation_energy_eV_per_atom": -3.219, "structure_is_from": "the Materials Project"}], "energy_above_that_mixture_meV_per_atom": -69}, "measured": ["Measured at an unlisted temperature, in space group I4/m: a = 5.937 Å and c = 8.401 Å (Day et al., Journal of Solid State Chemistry, 2011; COD 1563079). The relaxed volume is 0.2% larger. The relaxed crystal is less symmetric than the measured one: its cell's shape differs by strains of up to 0.3%, and its atoms are displaced by up to 0.18 Å.", "The measured optical gap is 3.6 eV, at room temperature, from the onset of optical absorption, for the crystal whose published structure has space group I4/m (quoted by Berger and Neaton, Physical Review B, 2012).", "The measured highest Raman-active phonon that isn't an LO mode is 834 cm⁻¹, by Raman spectroscopy, on a polycrystal, for the crystal whose published structure has space group I4/m (Andrews et al., Dalton Transactions, 2015).", "Measured on Ba2CaWO6 (I4/m): band gap 3.6 eV (powder, diffuse reflectance).", "Measured on Ba2CaWO6 (I4/m): volume 14.81 Å³/atom (diffraction).", "Measured on Ba2CaWO6 (I4/m): volume 14.76 Å³/atom (diffraction)."], "notes_on_the_results": {"notes": ["Through its 12 O, Ba shares faces with 6 Ba, 4 Ca and 4 W, and corners with 12 Ba. Through its 6 O, Ca shares faces with 8 Ba, and corners with 6 W. Through its 6 O, W shares faces with 8 Ba, and corners with 6 Ca.", "Another structure of this formula, a measured one (COD 1563079) in space group I4/m, lies 1 meV per atom above the crystal, which counts as a tie, and has nearly the same volume.", "The relaxed crystal is itself among the listed phases, one from the Materials Project, and the Materials Project or the COD lists a sample in its space group.", "No moments survive from a start with parallel spins.", "The band gap is indirect, from the zone-boundary point k = (0.5, 0.5, −0.5) to the zone-boundary point k = (1, 0, 0). The least direct gap lies at the zone-boundary point k = (1, 0, 0). Here k is in the reciprocal axes of the conventional cell."]}, "run_times": {"relaxation_and_ground_state": ["The learned potential PET-MAD, first guess at the structure, which DFT may not use (10 atoms): 13 s on 4 vCPUs (AMD EPYC).", "r²SCAN single point, 3 runs (10 atoms): from 9 s (4×4×4 k-mesh, spin-polarised) to 14 s (280 k-points) on 4 vCPUs (AMD EPYC), summing to 34 s.", "r²SCAN relaxation (10 atoms, 4×4×4 k-mesh, 5 steps): 12 s on 4 vCPUs (AMD EPYC).", "r²SCAN single point with band energies, 3 runs (10 atoms, 4×4×4 k-mesh): from 10 s (bands at 51 k-points) to 15 s (bands at 135 k-points) on 4 vCPUs (AMD EPYC), summing to 37 s.", "r²SCAN+SOC single point with band energies (10 atoms, 48 k-points, bands at 10 k-points): 6 s on 16 vCPUs (AMD EPYC).", "Together these used 8.0 vCPU-minutes."]}}